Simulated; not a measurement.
{"formula": "Sr4Au2Bi5", "space_group": "P2/m", "property": "optical response and colour of a metal", "method": {"name": "r²SCAN+rVV10", "program": "dft", "known_error": "In our tests on 21 metals, its reflectance near 633 nm missed the measured one by 4 percentage points in the median, but by 19 to 28 in copper, TiN and AuAl₂, and in an earlier test by 38 in VN."}, "notes": ["The spectrum is that of independent particles, without local fields or spin–orbit coupling. The free electrons' damping isn't calculated, but taken as 0.1 eV. The transitions between bands are smeared by 0.1 eV, and their lifetimes, which would smooth peaks and dips, are left out.", "A reflectance is a flat surface's at normal incidence, and the colour is that of its mirror reflection in daylight. They and ε are means over polarisations. The film is free-standing and has that mean ε, and the sunlight is AM1.5G. The sphere is far smaller than the wavelength, and a value for a range is a mean over photon energy.", "The lowest plasmon is taken as the first energy at which ε₁ rises through zero with an ε₂ under 2, or under 5 if that zero is sharp. The strongest peak of energy loss can lie far higher."], "structure": {"cell": {"a": 8.436, "b": 3.894, "c": 10.41, "beta": 89.62}, "sites": [["Sr", "2m", 0.2436, 0, 0.5763], ["Sr", "2m", 0.3228, 0, 0.122], ["Au", "2n", 0.4282, 0.5, 0.38], ["Bi", "1b", 0, 0.5, 0], ["Bi", "2n", 0.0873, 0.5, 0.3157], ["Bi", "2n", 0.3361, 0.5, 0.8377]], "relaxed_in": "r²SCAN+rVV10", "starting_structure": "a calculated one from the Alexandria database"}, "values": {"unscreened_plasma_energy_of_free_electrons_eV": 4.48, "least_unscreened_plasma_energy_over_polarisations_eV": 2.77, "polarisation_of_plasmon_and_onset": "in the direction in which the crystal conducts best", "lowest_plasmon_eV": 2.88, "interband_onset_eV": null, "width_of_clear_window_above_plasmon_eV": 0.0, "reflectance_percent": {"450 nm": 45, "550 nm": 63, "633 nm": 65, "650 nm": 66}, "permittivity_at_633_nm": {"ε1": -5.1, "ε2": 12}, "interband_ε2": {"0.5 eV": 40, "0.75 eV": 36, "1 eV": 31, "1.25 eV": 21, "1.5 eV": 18, "2 eV": 12, "3 eV": 6.8, "5 eV": 6.8}, "plasmonic_quality_−ε1/ε2_at_633_nm": 0.43, "colour_CIELAB": {"L*": 83, "a*": -4, "b*": 15, "C*": 16}, "sunlight_absorbed_by_an_opaque_piece_percent": 35, "daylight_through_a_10_nm_film_percent": 36, "width_of_hyperbolic_range_eV": 0.0, "absorption_of_a_small_sphere_in_water_um2_per_um3": {"400 to 700 nm": 33, "700 to 1350 nm": 4.1}, "mean_interband_ε2_from_800_to_2500_nm": 28}, "ground_state": {"method": "r²SCAN+rVV10", "program": "dft", "energy_above_hull_meV_per_atom": 128, "magnetic_order": "none"}, "notes_on_the_results": {"notes": ["The free electrons' plasma energy is 4.48 eV (6.5 along b, 3.1 at 31° from a and 2.8 at 31° from c). The plasmon is given for light polarised in the direction in which the crystal conducts best. With the transitions between bands, the lowest plasmon lies at 2.88 eV, where that polarisation's ε₁ rises through zero and ε₂, with the free electrons' part, is 1.8.", "For light polarised in the direction in which the crystal conducts best, the ε₂ of the transitions between bands is already over 1 at 0.3 eV, the lowest energy that is looked at, so no onset is given. It is over 1 at the plasmon, so no clear window, in which it would stay under 1, opens there.", "At 633 nm, by axis, ε is −8.4 + 2.4i along b, −5.6 + 16i at 9° from c and −1.4 + 17i nearly perpendicular to the bc plane. Depending on the polarisation, the reflectance runs from 54 to 85%, a contrast of 31 points.", "Between 0.5 and 5 eV, a small sphere of it in water absorbs with its most prominent peak at 2.42 eV, where its cross-section for each volume is 62 μm² per μm³ and ε is −3.4 + 1.7i for the polarisation that absorbs most. The sphere's plasmon needs ε₁ near −3.5 and a small ε₂.", "From 2.88 eV to 4.99 eV, ε₁ is negative for one polarisation and positive for another, and that is the widest of several such stretches. But to count as hyperbolic it has to be larger in size than ε₂ in both, and no such range is 0.05 eV wide. Within that stretch it comes nearest at 3.28 eV, where ε is −4.7 + 8.2i at 36° from a and 2.6 + 2.7i along b."]}, "run_times": {"this_property": ["r²SCAN+rVV10 single point with independent-particle optics (11 atoms, 180 k-points, 90-point k-mesh for the optics, 191 bands, k·p interpolation between the k-points): 62 s on 16 vCPUs (Intel Xeon)."]}}